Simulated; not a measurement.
{"formula": "C16H28N2NiO8", "space_group": "P-1", "property": "electric field gradients and quadrupole couplings", "method": {"name": "r²SCAN+rVV10", "program": "our DFT code", "known_error": "In our tests on 74 crystals, none a known magnet or with a U, 83 quadrupole couplings lay typically 10% from the measured ones, but small ones can be far off, and in four salts with nearly degenerate d orbitals Fe's Mössbauer splittings were mostly 1.6 to 3 times too large."}, "notes": ["The gradients are for atoms at rest. Vzz is the tensor's principal value of largest size. A coupling is the size of eQVzz/h, for the isotope's tabulated quadrupole moment Q (Stone, IAEA, INDC(NDS)-0833, 2021). A site's number counts its element's sites in the structure's order.", "The gradient at Ni is less sure than the known error says. In our repeats of gradients over 0.3 × 10²¹ V/m² that passed our other checks, our DFT code's and VASP's sizes differed by over a quarter at 17 of 48 sites of Ni and 12 of 44 of Ir, against 4% of all others.", "The gradients are those of the magnetic state, whose order, uneven filling of the orbitals or slight distortion can give a site a gradient or an asymmetry that the structure's symmetry forbids. Where it makes a site's atoms differ, the largest is given. An NQR line leaves out the hyperfine field of that order, which would split it.", "Our tests had no ²H, and no ¹⁴N in a molecule. Where water or a CH₃, NH₃ or NH₄ group turns, a measured coupling is an average, and can be far smaller.", "The remaining notes are on the crystal's structure and ground state.", "Without a U, the gap in r²SCAN+rVV10 of a compound with moments on an open d shell can be several times too narrow.", "r²SCAN+rVV10 can choose the wrong magnetic order, or give one to a crystal that really has none."], "caution": "Some of these results are doubtful; see the notes after them.", "values": {"sites": {"N": {"Vzz_1e21_V_per_m2": -7.72, "asymmetry": 0.03, "Vzz_axis": "at 71° to its shortest bond (to C)", "isotope": "14N", "quadrupole_coupling_size_MHz": 3.82, "highest_NQR_line_MHz": 2.89}, "H1": {"Vzz_1e21_V_per_m2": 2.66, "asymmetry": 0.08, "isotope": "2H", "quadrupole_coupling_size_MHz": 0.184, "highest_NQR_line_MHz": 0.142}, "H2": {"Vzz_1e21_V_per_m2": 2.65, "asymmetry": 0.09, "isotope": "2H", "quadrupole_coupling_size_MHz": 0.183, "highest_NQR_line_MHz": 0.142}, "H3": {"Vzz_1e21_V_per_m2": 2.61, "asymmetry": 0.06, "isotope": "2H", "quadrupole_coupling_size_MHz": 0.18, "highest_NQR_line_MHz": 0.138}, "H4": {"Vzz_1e21_V_per_m2": 2.7, "asymmetry": 0.07, "isotope": "2H", "quadrupole_coupling_size_MHz": 0.187, "highest_NQR_line_MHz": 0.143}, "H5": {"Vzz_1e21_V_per_m2": 2.59, "asymmetry": 0.08, "isotope": "2H", "quadrupole_coupling_size_MHz": 0.179, "highest_NQR_line_MHz": 0.138}, "H6": {"Vzz_1e21_V_per_m2": 2.68, "asymmetry": 0.04, "isotope": "2H", "quadrupole_coupling_size_MHz": 0.185, "highest_NQR_line_MHz": 0.141}, "H7": {"Vzz_1e21_V_per_m2": 2.55, "asymmetry": 0.07, "isotope": "2H", "quadrupole_coupling_size_MHz": 0.176, "highest_NQR_line_MHz": 0.135}, "H8": {"Vzz_1e21_V_per_m2": 2.65, "asymmetry": 0.08, "isotope": "2H", "quadrupole_coupling_size_MHz": 0.183, "highest_NQR_line_MHz": 0.141}, "H9": {"Vzz_1e21_V_per_m2": 2.68, "asymmetry": 0.09, "isotope": "2H", "quadrupole_coupling_size_MHz": 0.185, "highest_NQR_line_MHz": 0.143}, "H10": {"Vzz_1e21_V_per_m2": 2.65, "asymmetry": 0.1, "isotope": "2H", "quadrupole_coupling_size_MHz": 0.183, "highest_NQR_line_MHz": 0.142}, "H11": {"Vzz_1e21_V_per_m2": 2.54, "asymmetry": 0.08, "isotope": "2H", "quadrupole_coupling_size_MHz": 0.175, "highest_NQR_line_MHz": 0.135}, "H12": {"Vzz_1e21_V_per_m2": 2.66, "asymmetry": 0.05, "isotope": "2H", "quadrupole_coupling_size_MHz": 0.183, "highest_NQR_line_MHz": 0.14}, "H13": {"Vzz_1e21_V_per_m2": 2.53, "asymmetry": 0.1, "isotope": "2H", "quadrupole_coupling_size_MHz": 0.175, "highest_NQR_line_MHz": 0.135}, "H14": {"Vzz_1e21_V_per_m2": 2.64, "asymmetry": 0.05, "isotope": "2H", "quadrupole_coupling_size_MHz": 0.182, "highest_NQR_line_MHz": 0.139}, "Ni": {"Vzz_1e21_V_per_m2": 15.1, "asymmetry": 0.02, "isotope": "61Ni", "quadrupole_coupling_size_MHz": 59.3, "highest_NQR_line_MHz": 29.6}, "C1": {"Vzz_1e21_V_per_m2": 3.94, "asymmetry": 0.24}, "C2": {"Vzz_1e21_V_per_m2": 2.85, "asymmetry": 0.37}, "C3": {"Vzz_1e21_V_per_m2": 2.81, "asymmetry": 0.31}, "C4": {"Vzz_1e21_V_per_m2": 3.77, "asymmetry": 0.32}, "C5": {"Vzz_1e21_V_per_m2": 2.99, "asymmetry": 0.22}, "C6": {"Vzz_1e21_V_per_m2": 3.67, "asymmetry": 0.38}, "C7": {"Vzz_1e21_V_per_m2": 4.39, "asymmetry": 0.14}, "C8": {"Vzz_1e21_V_per_m2": 4.47, "asymmetry": 0.14}, "O1": {"Vzz_1e21_V_per_m2": -18.6, "asymmetry": 0.96, "isotope": "17O", "quadrupole_coupling_size_MHz": 11.5, "highest_NQR_line_MHz": 3.06}, "O2": {"Vzz_1e21_V_per_m2": -18.4, "asymmetry": 0.79, "isotope": "17O", "quadrupole_coupling_size_MHz": 11.4, "highest_NQR_line_MHz": 3.12}, "O3": {"Vzz_1e21_V_per_m2": 10.0, "asymmetry": 0.92, "isotope": "17O", "quadrupole_coupling_size_MHz": 6.2, "highest_NQR_line_MHz": 1.66}, "O4": {"Vzz_1e21_V_per_m2": -14.0, "asymmetry": 0.25, "isotope": "17O", "quadrupole_coupling_size_MHz": 8.65, "highest_NQR_line_MHz": 2.56}}}, "structure": {"cell": {"a": 6.858, "b": 7.375, "c": 9, "alpha": 80.43, "beta": 69.6, "gamma": 87.06}, "sites": [["N", "2i", 0.0576, 0.107, 0.182], ["H", "2i", 0.0302, 0.3911, 0.1099], ["H", "2i", 0.0706, 0.4951, 0.6293], ["H", "2i", 0.1434, 0.7391, 0.1942], ["H", "2i", 0.1472, 0.7653, 0.6269], ["H", "2i", 0.1915, 0.053, 0.363], ["H", "2i", 0.2035, 0.9963, 0.6209], ["H", "2i", 0.2331, 0.332, 0.19], ["H", "2i", 0.2764, 0.7243, 0.3325], ["H", "2i", 0.2707, 0.4285, 0.4599], ["H", "2i", 0.355, 0.0166, 0.1709], ["H", "2i", 0.3805, 0.4328, 0.9015], ["H", "2i", 0.3988, 0.1978, 0.6356], ["H", "2i", 0.4075, 0.43, 0.6649], ["H", "2i", 0.4241, 0.1918, 0.9389], ["Ni", "1a", 0, 0, 0], ["C", "2i", 0.1494, 0.7936, 0.2981], ["C", "2i", 0.1514, 0.867, 0.7012], ["C", "2i", 0.154, 0.2926, 0.1132], ["C", "2i", 0.1669, 0.3804, 0.5819], ["C", "2i", 0.1966, 0.9966, 0.2566], ["C", "2i", 0.3074, 0.8113, 0.7865], ["C", "2i", 0.304, 0.3149, 0.6796], ["C", "2i", 0.3046, 0.2976, 0.9456], ["O", "2i", 0.0407, 0.2419, 0.5693], ["O", "2i", 0.185, 0.2684, 0.848], ["O", "2i", 0.2668, 0.864, 0.9231], ["O", "2i", 0.4637, 0.7249, 0.7189]], "relaxed_in": "r²SCAN+rVV10", "starting_structure": "a measured one from the Crystallography Open Database"}, "ground_state": {"method": "r²SCAN+rVV10", "program": "our DFT code", "energy_above_hull_meV_per_atom": 195, "magnetic_order": "ferromagnetic", "kind_of_order_is_decided_in_this_method": false}, "notes_on_the_results": {"notes": ["By Löwdin's projections, N's p orbital along the axis of Vzz holds 1.60 electrons, and the two across it 1.17 each on average. These counts move charge from anions to cations, so they compare only between sites with like neighbours, and to about 0.03 electron. In our tests such counts followed large changes of a gradient, but not always those of about 10%.", "Where the asymmetry is near 1, Vzz's sign and axis say little.", "The remaining notes are on the crystal's structure and ground state.", "The magnetic order is undecided, since the lowest states are too close to rank with confidence."]}, "run_times": {"this_property": ["Our DFT code, r²SCAN+rVV10 single point with electric field gradients (55 atoms, 96 k-points, spin-polarised): 2.0 min on 16 vCPUs (Intel Xeon).", "Our DFT code, r²SCAN+rVV10 single point (55 atoms, 96 k-points, spin-polarised): 2.4 min on 16 vCPUs (Intel Xeon).", "Together these used 71 vCPU-minutes."]}}